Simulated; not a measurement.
{"formula": "UNb2O7", "space_group": "Cmcm", "property": "plasma frequency and Fermi velocity", "method": {"name": "r²SCAN+U (U = 1 eV on uranium)", "program": "The DFT code and BoltzTraP2 26.3.1", "known_error": "In our tests on 28 metals, its plasma frequencies missed the measured ones by 13% in the median and were mostly too high, most of all in the magnets Fe and FeSn, at 1.7 and 2.6 times the measured."}, "notes": ["BoltzTraP2 interpolated the bands from 390 irreducible k-points. The sums over the Fermi surface are at 300 K, without spin–orbit coupling. The plasma frequency is Drude's, unscreened. All electrons are taken to have one mean free path λ, which isn't calculated. Correlations that make electrons heavier are left out.", "In reality an actinide's 5f bands are much changed by spin–orbit coupling and by correlation, which are left out, so these figures are only a rough guide wherever those bands reach the Fermi level.", "These figures depend on the U, and this method can leave a real Mott insulator metallic.", "These are the figures of the magnetic order that is given, and can change much with that order.", "The remaining notes are on the crystal's structure and ground state.", "The ground state's moments on uranium are the spins alone, without the orbital moments that spin–orbit coupling brings. The real moments on uranium, and their order, may be quite different, or they may vanish.", "r²SCAN+U can choose the wrong magnetic order, or give one to a crystal that really has none."], "caution": "Some of these results are doubtful; see the notes after them.", "values": {"plasma_frequency_eV": 0.26, "rms_fermi_velocity_1e5_m_per_s": 1.42, "resistivity_times_mean_free_path_1e-16_ohm_m2": null, "lowest_plasma_frequency_eV": 0.01, "highest_plasma_frequency_eV": 0.33, "resistivity_times_mean_free_path_along_best_axis_1e-16_ohm_m2": 732, "resistivity_times_mean_free_path_along_worst_axis_1e-16_ohm_m2": null, "spin_polarisation_of_current_percent": 72}, "structure": {"cell": {"a": 3.809, "b": 21.263, "c": 6.447}, "sites": [["U", "4c", 0, 0.1439, 0.25], ["Nb", "4c", 0, 0.336, 0.25], ["Nb", "4c", 0, 0.9763, 0.25], ["O", "4c", 0, 0.2514, 0.25], ["O", "4c", 0, 0.4529, 0.25], ["O", "4c", 0, 0.8639, 0.25], ["O", "8f", 0, 0.051, 0.0638], ["O", "8f", 0, 0.3472, 0.5506]], "relaxed_in": "r²SCAN+U (U = 1 eV on uranium)", "starting_structure": "a measured one from the Crystallography Open Database"}, "ground_state": {"method": "r²SCAN+U", "program": "dft", "energy_above_hull_meV_per_atom": 0, "magnetic_order": "ferromagnetic", "kind_of_order_is_decided_in_this_method": false}, "notes_on_the_results": {"notes": ["The plasma frequency is 0.33 eV along c, 0.31 along a and 0.01 along b, with a root mean square of 0.26.", "The resistivity times λ is 732 × 10⁻¹⁶ Ω m² along a, 791 along c and over 100000 along b, with a harmonic mean of 1100. A product of over 999 isn't given as a value, since it is only rough, and the k-mesh's noise can make it far too low.", "The mean plasma frequency is 0.24 eV for the majority spin and 0.10 eV for the minority spin, which add in squares. In these sums the two spins have 0.01 and 0.00 states per eV and atom. With one relaxation time, the current's spin polarisation is 72%, in favour of the majority spin.", "A plasma frequency under 0.2 eV may be mostly the k-mesh's noise.", "In this method it has few carriers, whose number rests on a slight overlap of the bands, so these figures are only rough.", "The remaining notes are on the crystal's structure and ground state.", "The magnetic order is undecided, since the lowest states are too close to rank with confidence.", "The gap depends on the order: in r²SCAN+U and on the same k-points, another state, with opposed spins and no net moment, has a gap of 0.35 eV.", "The crystal comes out as a metal with its U, which suits insulators: a U favours moments, and an order of charges or orbitals that would open a gap can be missed."]}, "run_times": {"this_property": ["r²SCAN+U single point with band energies, 5 runs (20 atoms, 360 k-points, spin-polarised): from 64 s (bands at 68 k-points) to 1.9 min (bands at 320 k-points) on 16 vCPUs (AMD EPYC), summing to 7.3 min.", "BoltzTraP2, band interpolation and Boltzmann transport, 3 runs (20 atoms, 4 bands): from 2 s (390 irreducible k-points) to 3 s (159 irreducible k-points) on 4 vCPUs (Intel Xeon), summing to 8 s.", "Together these used 2.0 vCPU-hours."]}}